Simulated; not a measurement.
{"formula": "BaAuZn", "space_group": "P6_3/mmc", "property": "plasma frequency and Fermi velocity", "method": {"name": "r²SCAN", "program": "The DFT code and BoltzTraP2 26.3.1", "known_error": "In our tests on 28 metals, its plasma frequencies missed the measured ones by 13% in the median and were mostly too high, most of all in the magnets Fe and FeSn, at 1.7 and 2.6 times the measured."}, "notes": ["BoltzTraP2 interpolated the bands from 4350 irreducible k-points. The sums over the Fermi surface are at 300 K, without spin–orbit coupling. The plasma frequency is Drude's, unscreened. All electrons are taken to have one mean free path λ, which isn't calculated. Correlations that make electrons heavier are left out."], "values": {"plasma_frequency_eV": 4.83, "rms_fermi_velocity_1e5_m_per_s": 6.26, "resistivity_times_mean_free_path_1e-16_ohm_m2": 14.5, "lowest_plasma_frequency_eV": 4.14, "highest_plasma_frequency_eV": 5.14, "resistivity_times_mean_free_path_along_best_axis_1e-16_ohm_m2": 14.1, "resistivity_times_mean_free_path_along_worst_axis_1e-16_ohm_m2": 15.6}, "structure": {"cell": {"a": 4.631, "c": 9.002}, "sites": [["Ba", "2a", 0, 0, 0], ["Au", "2c", "1/3", "2/3", 0.25], ["Zn", "2d", "1/3", "2/3", 0.75]], "relaxed_in": "r²SCAN", "starting_structure": "a calculated one, made by putting other elements into a structure from the Materials Project or the Crystallography Open Database and relaxing it with the learned potential PET-OMat"}, "ground_state": {"method": "r²SCAN", "program": "dft", "energy_above_hull_meV_per_atom": 0, "magnetic_order": "none"}, "notes_on_the_results": {"notes": ["The plasma frequency is 5.14 eV in the ab plane and 4.14 along c, with a root mean square of 4.83. On their own k-mesh, these sums have 0.63 states per eV and atom at the Fermi level.", "The resistivity times λ is 14.1 × 10⁻¹⁶ Ω m² in the ab plane and 15.6 along c, with a harmonic mean of 14.5."]}, "run_times": {"this_property": ["r²SCAN single point with band energies, 2 runs (6 atoms, 405 k-points): 13 s (bands at 42 k-points) and 21 s (bands at 120 k-points) on 4 vCPUs (AMD EPYC).", "r²SCAN single point with band energies, 11 runs (6 atoms, 405 k-points): from 10 s (bands at 320 k-points) to 41 s (bands at 1,450 k-points) on 16 vCPUs, summing to 3.7 min.", "BoltzTraP2, band interpolation and Boltzmann transport, 5 runs (6 atoms, 5 bands): from 12 s (42 irreducible k-points) to 34 s (1,617 irreducible k-points) on 4 vCPUs (AMD EPYC), summing to 91 s.", "BoltzTraP2, band interpolation and Boltzmann transport (6 atoms, 5 bands, 4,350 irreducible k-points): 2.5 min on 32 vCPUs (AMD EPYC).", "Together these used 2.5 vCPU-hours."]}}